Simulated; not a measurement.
{"series": "The resistance of the Σ3 (110) twist boundary in cubic conductors", "what_changes": "the conductor, and with it any crystal structure and the boundary's lowest form, such as which element lies on its plane", "about": "These values are gathered from the members' own records, and the series may have further members that aren't given here. A pair of members is compared in the methods that have both. The methods disagree on it if two put it in opposite orders, each by more than any stated margin, and it's otherwise too close to tell if one is within that margin. Signs are counted likewise. A percentage is null where the mean size is within the margin. Agreement between methods doesn't show that they're right.", "quantities": [{"quantity": "the specific resistance at 300 K, in fΩ m²", "methods_and_checks": [{"for": ["Cu (fcc)", "Ag (fcc)", "Al (fcc)", "Mo (bcc)", "Nb (bcc)", "Rh (fcc)"], "about": "Landauer transmission from plane-wave DFT, in r²SCAN, PBEsol and LAK (the meta-GGA of Lebeda, Aschebrock and Kümmel), across one flat, ordered boundary that r²SCAN relaxed from potentials' proposals. The resistance leaves out the perfect crystals' ballistic one. This method missed its lab check. As a share of what measured polycrystals show for each boundary crossed, which is itself uncertain by up to twofold, the median resistance of clean coincidence boundaries was about 90% in Al, 20% in Cu and 20% in Ni. Against less certain measurements it was about 50% in Au and 80% in Mo. Aluminium's coherent twin resisted 9 times as much as in its one measurement, in each of two programs. Earlier studies by this method missed too, as real boundaries in bulk metals resisted more than the calculated ones."}, {"for": ["Al3Sc (L12)", "CoSi2 (fluorite)", "NiAl (CsCl type)", "NiSi2 (fluorite)", "RuAl (CsCl type)", "TiC (rock salt)", "TiN (rock salt)", "ZrN (rock salt)"], "about": "Landauer transmission from plane-wave DFT, in r²SCAN, PBEsol and LAK (the meta-GGA of Lebeda, Aschebrock and Kümmel), across one flat, ordered boundary that r²SCAN relaxed from potentials' proposals. The resistance leaves out the perfect crystals' ballistic one. We found no usable measurement of the resistance of a boundary or fault in such a compound. On elemental metals' clean boundaries this method missed its lab check, as in earlier studies, since real polycrystals resisted up to several times as much."}, {"for": ["Au (fcc)", "Ir (fcc)", "Ta (bcc)", "W (bcc)"], "about": "Landauer transmission from plane-wave DFT, in r²SCAN, PBEsol, LAK (the meta-GGA of Lebeda, Aschebrock and Kümmel) and PBEsol+SOC (with spin–orbit coupling), across one flat, ordered boundary that r²SCAN relaxed from potentials' proposals. The resistance leaves out the perfect crystals' ballistic one. This method missed its lab check. As a share of what measured polycrystals show for each boundary crossed, which is itself uncertain by up to twofold, the median resistance of clean coincidence boundaries was about 90% in Al, 20% in Cu and 20% in Ni. Against less certain measurements it was about 50% in Au and 80% in Mo. Aluminium's coherent twin resisted 9 times as much as in its one measurement, in each of two programs. Earlier studies by this method missed too, as real boundaries in bulk metals resisted more than the calculated ones."}, {"for": ["Co (fcc)", "Ni (fcc)"], "about": "The resistance leaves out the perfect crystals' ballistic one. In a magnet each spin's resistance is found alone, and the two are combined in parallel. This method missed its lab check. As a share of what measured polycrystals show for each boundary crossed, which is itself uncertain by up to twofold, the median resistance of clean coincidence boundaries was about 90% in Al, 20% in Cu and 20% in Ni. Against less certain measurements it was about 50% in Au and 80% in Mo. Aluminium's coherent twin resisted 9 times as much as in its one measurement, in each of two programs. Earlier studies by this method missed too, as real boundaries in bulk metals resisted more than the calculated ones."}, {"for": ["CoAl (CsCl type)"], "about": "The resistance leaves out the perfect crystals' ballistic one. We found no usable measurement of the resistance of a boundary or fault in such a compound. On elemental metals' clean boundaries this method missed its lab check, as in earlier studies, since real polycrystals resisted up to several times as much."}, {"for": ["HfN (rock salt)", "IrAl (CsCl type)", "TaC (rock salt)"], "about": "Landauer transmission from plane-wave DFT, in r²SCAN, PBEsol, LAK (the meta-GGA of Lebeda, Aschebrock and Kümmel) and PBEsol+SOC (with spin–orbit coupling), across one flat, ordered boundary that r²SCAN relaxed from potentials' proposals. The resistance leaves out the perfect crystals' ballistic one. We found no usable measurement of the resistance of a boundary or fault in such a compound. On elemental metals' clean boundaries this method missed its lab check, as in earlier studies, since real polycrystals resisted up to several times as much."}, {"for": ["Pd (fcc)", "V (bcc)"], "about": "The resistance leaves out the perfect crystals' ballistic one. This method missed its lab check. As a share of what measured polycrystals show for each boundary crossed, which is itself uncertain by up to twofold, the median resistance of clean coincidence boundaries was about 90% in Al, 20% in Cu and 20% in Ni. Against less certain measurements it was about 50% in Au and 80% in Mo. Aluminium's coherent twin resisted 9 times as much as in its one measurement, in each of two programs. Earlier studies by this method missed too, as real boundaries in bulk metals resisted more than the calculated ones."}, {"for": ["Pt (fcc)"], "about": "The resistance leaves out the perfect crystals' ballistic one. This method missed its lab check. As a share of what measured polycrystals show for each boundary crossed, which is itself uncertain by up to twofold, the median resistance of clean coincidence boundaries was about 90% in Al, 20% in Cu and 20% in Ni. Against less certain measurements it was about 50% in Au and 80% in Mo. Aluminium's coherent twin resisted 9 times as much as in its one measurement, in each of two programs. Earlier studies by this method missed too, as real boundaries in bulk metals resisted more than the calculated ones."}], "members": [{"member": "Cu (fcc)", "note": "A lower candidate was set aside, since its grains had distorted to their middles or its relaxation hadn't ended.", "r²SCAN": 0.117, "PBEsol": 0.118, "LAK": 0.121}, {"member": "Ag (fcc)", "note": "Few or none of the search's random starts led straight to this form, so a lower one may well exist. A lower candidate was set aside, since its grains had distorted to their middles or its relaxation hadn't ended.", "r²SCAN": 0.274, "PBEsol": 0.3, "LAK": 0.26}, {"member": "Al (fcc)", "r²SCAN": 0.406, "PBEsol": 0.36, "LAK": 0.419}, {"member": "Al3Sc (L12)", "r²SCAN": 2.2, "PBEsol": 2.16, "LAK": 2.23}, {"member": "Au (fcc)", "r²SCAN": 0.286, "PBEsol": 0.314, "LAK": 0.261, "PBEsol+SOC": 0.349}, {"member": "Co (fcc)"}, {"member": "CoAl (CsCl type)"}, {"member": "CoSi2 (fluorite)", "r²SCAN": 1.78, "PBEsol": 1.68, "LAK": 1.88}, {"member": "HfN (rock salt)", "note": "In the transmission's longer slab r²SCAN leaves a force of 0.29 eV/Å on a relaxed atom.", "r²SCAN": 2.47, "PBEsol": 2.46, "LAK": 2.44, "PBEsol+SOC": 2.49}, {"member": "Ir (fcc)", "note": "In PBEsol+SOC: the program didn't reach its target for the k-points. In the transmission's longer slab r²SCAN leaves a force of 0.10 eV/Å on a relaxed atom.", "r²SCAN": 0.613, "PBEsol": 0.6, "LAK": 0.64, "PBEsol+SOC": 0.635}, {"member": "IrAl (CsCl type)", "note": "In the transmission's longer slab r²SCAN leaves a force of 0.17 eV/Å on a relaxed atom.", "r²SCAN": 10.9, "PBEsol": 8.97, "LAK": 16.2, "PBEsol+SOC": 10.0}, {"member": "Mo (bcc)", "r²SCAN": 0.763, "PBEsol": 0.738, "LAK": 0.796}, {"member": "Nb (bcc)", "r²SCAN": 0.473, "PBEsol": 0.463, "LAK": 0.487}, {"member": "Ni (fcc)"}, {"member": "NiAl (CsCl type)", "r²SCAN": 0.463, "PBEsol": 0.443, "LAK": 0.492}, {"member": "NiSi2 (fluorite)", "r²SCAN": 2.63, "PBEsol": 2.33, "LAK": 2.82}, {"member": "Pd (fcc)"}, {"member": "Pt (fcc)"}, {"member": "Rh (fcc)", "note": "In the transmission's longer slab r²SCAN leaves a force of 0.11 eV/Å on a relaxed atom.", "r²SCAN": 0.435, "PBEsol": 0.453, "LAK": 0.415}, {"member": "RuAl (CsCl type)", "r²SCAN": 1.03, "PBEsol": 0.986, "LAK": 1.09}, {"member": "Ta (bcc)", "r²SCAN": 0.514, "PBEsol": 0.497, "LAK": 0.537, "PBEsol+SOC": 0.502}, {"member": "TaC (rock salt)", "note": "In the transmission's longer slab r²SCAN leaves a force of 0.42 eV/Å on a relaxed atom.", "r²SCAN": 1.5, "PBEsol": 1.47, "LAK": 1.49, "PBEsol+SOC": 1.48}, {"member": "TiC (rock salt)", "r²SCAN": 29.2, "PBEsol": 25.3, "LAK": 29.8}, {"member": "TiN (rock salt)", "note": "In the transmission's longer slab r²SCAN leaves a force of 0.23 eV/Å on a relaxed atom.", "r²SCAN": 2.8, "PBEsol": 2.77, "LAK": 2.78}, {"member": "V (bcc)"}, {"member": "W (bcc)", "note": "In r²SCAN: the program didn't reach its target for the k-points.", "r²SCAN": 1.48, "PBEsol": 1.33, "LAK": 2.0, "PBEsol+SOC": 1.63}, {"member": "ZrN (rock salt)", "note": "In the transmission's longer slab r²SCAN leaves a force of 0.28 eV/Å on a relaxed atom.", "r²SCAN": 2.81, "PBEsol": 2.8, "LAK": 2.78}]}]}